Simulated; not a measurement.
{"formula": "CuPSe4", "space_group": "C2/c", "property": "Seebeck coefficient against doping and temperature", "of": {"carriers": "electrons"}, "method": {"name": "Boltzmann equation at a constant relaxation time, on r²SCAN's bands with spin–orbit coupling and without rVV10", "program": "The DFT code and BoltzTraP2 26.3.1", "known_error": "In our tests on 18 doped crystals with gaps under 1 eV in r²SCAN, it missed 76 measured coefficients by 24 μV/K in the median, and nine in ten by under 100."}, "notes": ["BoltzTraP2 interpolated the bands from 599 k-points that symmetry leaves distinct, and misses further points near the edges by about 2 meV.", "Each mass is that of one parabolic band with as many electrons and the same conductivity or Seebeck coefficient. Those are of the electrons alone, and count the undoped crystal's own among them.", "The values without an axis are for grains of all orientations side by side. In so low a symmetry the axes are the conductivity's principal ones, which are found anew at each doping and temperature.", "While one sign of carrier conducts, the coefficient depends on how the relaxation time changes with energy, and not on its length. The second set of values has scattering in proportion to the density of states, which in doped crystals missed measurements by more, nearly always falling short, and sometimes had the wrong sign.", "The highest power factor is sought among the dopings of 10¹⁷ to 10²¹ per cm³ that give the coefficient the carriers' own sign, and leave the Fermi level within 0.5 eV of the gap.", "Doping only moves the Fermi level in the static crystal's bands, which is crude at 10²¹ per cm³. Phonon drag and polarons are left out, and whether the crystal can be so doped or so heated isn't calculated.", "The remaining notes are on the crystal's structure and ground state.", "r²SCAN+rVV10 puts Cu's and Ag's filled d levels too high, so such a compound's gap is typically 0.6 to 1.1 eV too narrow, and can close."], "caution": "Some of these results are doubtful; see the notes after them.", "structure": {"cell": {"a": 12.777, "b": 9, "c": 5.842, "beta": 105.59}, "sites": [["Cu", "4c", 0.25, 0.25, 0], ["P", "4e", 0, 0.7482, 0.25], ["Se", "8f", 0.0992, 0.3743, 0.0601], ["Se", "8f", 0.1354, 0.1288, 0.6717]], "relaxed_in": "r²SCAN+rVV10", "starting_structure": "a calculated one from the Alexandria database"}, "values": {"net_doping_per_cm3": [1e+18, 1e+19, 1e+20, 1e+21], "seebeck_coefficient_microvolt_per_K": {"300 K": [-623, -425, -232, -66], "600 K": [-607, -498, -302, -117], "900 K": [-274, -380, -336, -146]}, "seebeck_coefficient_with_scattering_by_density_of_states_microvolt_per_K": {"300 K": [-550, -354, -178, -29], "600 K": [-599, -450, -256, -80], "900 K": [-368, -406, -300, -117]}, "seebeck_coefficient_by_axis_microvolt_per_K": {"best conducting": {"300 K": [-630, -432, -238, -73], "600 K": [-668, -506, -310, -124], "900 K": [-436, -462, -344, -151]}, "second": {"300 K": [-606, -408, -218, -61], "600 K": [-596, -489, -294, -114], "900 K": [-277, -380, -332, -145]}, "third": {"300 K": [-638, -440, -239, -43], "600 K": [-354, -477, -283, -79], "900 K": [178, -39, -294, -109]}}, "conductivity_over_relaxation_time_1e18_per_ohm_m_s": {"300 K": [0.029, 0.29, 2.8, 22], "600 K": [0.029, 0.24, 2.3, 19], "900 K": [0.24, 0.33, 1.9, 17]}, "conductivity_over_relaxation_time_by_axis_1e18_per_ohm_m_s": {"best conducting": {"300 K": [0.049, 0.49, 4.9, 41], "600 K": [0.05, 0.42, 4.2, 37], "900 K": [0.38, 0.57, 3.6, 32]}, "second": {"300 K": [0.029, 0.28, 2.7, 19], "600 K": [0.026, 0.21, 2.1, 16], "900 K": [0.21, 0.29, 1.7, 14]}, "third": {"300 K": [0.0092, 0.092, 0.95, 7.3], "600 K": [0.011, 0.075, 0.73, 5.4], "900 K": [0.14, 0.14, 0.55, 4.1]}}, "undoped_seebeck_coefficient_microvolt_per_K": {"600 K": -337, "900 K": -254}, "undoped_seebeck_coefficient_with_scattering_by_density_of_states_microvolt_per_K": {"600 K": -490, "900 K": -359}, "undoped_seebeck_coefficient_by_axis_microvolt_per_K": {"best conducting": {"600 K": -604, "900 K": -428}, "second": {"600 K": -321, "900 K": -259}, "third": {"600 K": 246, "900 K": 201}}, "undoped_conductivity_over_relaxation_time_1e18_per_ohm_m_s": {"600 K": 0.014, "900 K": 0.23}, "undoped_conductivity_over_relaxation_time_by_axis_1e18_per_ohm_m_s": {"best conducting": {"600 K": 0.02, "900 K": 0.36}, "second": {"600 K": 0.013, "900 K": 0.2}, "third": {"600 K": 0.0089, "900 K": 0.14}}, "undoped_carriers_of_each_sign_per_cm3": {"600 K": 4.3e+17, "900 K": 8.9e+18}, "fermi_level_above_the_conduction_band_bottom_eV": {"300 K": [-0.12, -0.06, 0.01, 0.12], "600 K": [-0.29, -0.18, -0.06, 0.1], "900 K": [-0.33, -0.29, -0.14, 0.07]}, "conductivity_mass_in_electron_masses": {"300 K": [0.98, 0.98, 0.99, 1.3], "600 K": [1.2, 1.2, 1.2, 1.5], "900 K": [1.4, 1.4, 1.5, 1.7]}, "seebeck_mass_in_electron_masses": {"300 K": [2.7, 2.7, 2.7, 2.3], "600 K": [2.4, 2.4, 2.4, 2.2], "900 K": [2.2, 2.2, 2.2, 1.9]}, "highest_power_factor_over_relaxation_time_1e10_W_per_m_K2_s": {"300 K": 17, "600 K": 31, "900 K": 37}, "doping_at_that_power_factor_per_cm3": {"300 K": 2e+20, "600 K": 5e+20, "900 K": 6e+20}, "seebeck_coefficient_at_that_power_factor_microvolt_per_K": {"300 K": -166, "600 K": -175, "900 K": -183}, "gap_of_these_bands_eV": 0.73}, "ground_state": {"method": "r²SCAN+rVV10", "program": "dft", "energy_above_hull_meV_per_atom": 45, "magnetic_order": "none"}, "notes_on_the_results": {"notes": ["The undoped crystal's own electrons and holes change the coefficient by 10 μV/K or more up to 10¹⁸ per cm³ at 600 K and up to 10¹⁹ at 900 K, and the second set's often at heavier doping and lower temperature too. Those values hang on the gap, and on giving electrons and holes the same relaxation time. r²SCAN usually makes a gap too narrow. HSE06 gives these bands a gap of 1.24 eV.", "The bands have a gap of 0.73 eV, against a gap of 0.75 eV without spin–orbit coupling.", "Within 0.3 eV of their bottom, the conduction bands have minima at Γ (one valley) and at a point near k = (0.1, 0, 0.21) (2 valleys, 0.11 eV higher). Here k is in the reciprocal axes of the conventional cell. Valleys with a barrier of under 15 meV between them count as one.", "The undoped values hang on the gap, and the coefficient above all on the assumption that electrons and holes have the same relaxation time. At 300 K the gap is too wide for the sums to give them.", "The remaining notes are on the crystal's structure and ground state.", "The crystal's relaxation began in space group P-1 with 12 atoms in the primitive cell, and ended within 0.03 Å of the higher symmetry of space group C2/c."]}, "run_times": {"this_property": ["r²SCAN single point (12 atoms, 36 k-points): 13 s on 4 vCPUs (AMD EPYC).", "r²SCAN single point (12 atoms, 140 k-points): 13 s on 16 vCPUs (AMD EPYC).", "r²SCAN single point with band energies, 3 runs (12 atoms, 72 k-points): from 10 s (bands at 15 k-points) to 19 s (bands at 197 k-points) on 16 vCPUs (AMD EPYC), summing to 43 s.", "r²SCAN+SOC single point with band energies, 5 runs (12 atoms, 60 k-points): from 37 s (bands at 71 k-points) to 99 s (bands at 133 k-points) on 16 vCPUs, summing to 4.8 min.", "BoltzTraP2, band interpolation and Boltzmann transport (12 atoms, 10 bands, 599 irreducible k-points): 7 s on 4 vCPUs (Intel Xeon).", "BoltzTraP2, band interpolation and search for valleys (12 atoms, 10 bands, 599 irreducible k-points): 5 s on 4 vCPUs (Intel Xeon).", "Together these used 93 vCPU-minutes."]}}